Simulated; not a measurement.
{"formula": "Rh2Zn5", "space_group": "Pbam", "property": "optical response and colour of a metal", "method": {"name": "r²SCAN", "program": "dft", "known_error": "In our tests on 21 metals, its reflectance near 633 nm missed the measured one by 4 percentage points in the median, but by 19 to 28 in copper, TiN and AuAl₂, and in an earlier test by 38 in VN."}, "notes": ["The spectrum is that of independent particles, without local fields or spin–orbit coupling. The free electrons' damping isn't calculated, but taken as 0.1 eV. The transitions between bands are smeared by 0.1 eV, and their lifetimes, which would smooth peaks and dips, are left out.", "A reflectance is a flat surface's at normal incidence, and the colour is that of its mirror reflection in daylight. They and ε are means over polarisations. The film is free-standing and has that mean ε, and the sunlight is AM1.5G. The sphere is far smaller than the wavelength, and a value for a range is a mean over photon energy.", "The lowest plasmon is taken as the first energy at which ε₁ rises through zero with an ε₂ under 2, or under 5 if that zero is sharp. The strongest peak of energy loss can lie far higher. Over 8 eV ε₁ often grazes zero, so the plasmon can be many eV wide, and another zero could have counted. Its energy hasn't been tested against measurement."], "structure": {"cell": {"a": 5.126, "b": 9.805, "c": 4.043}, "sites": [["Rh", "4g", 0.1398, 0.1451, 0], ["Zn", "2b", 0, 0, 0.5], ["Zn", "4g", 0.1529, 0.4037, 0], ["Zn", "4h", 0.1028, 0.731, 0.5]], "relaxed_in": "r²SCAN", "starting_structure": "a guess, made by putting other elements into another crystal's structure, and relaxing or resizing it with learned potentials"}, "values": {"unscreened_plasma_energy_of_free_electrons_eV": 4.62, "least_unscreened_plasma_energy_over_polarisations_eV": 2.89, "polarisation_of_plasmon_and_onset": "along c", "lowest_plasmon_eV": 14.07, "interband_onset_eV": null, "reflectance_percent": {"450 nm": 37, "550 nm": 49, "633 nm": 54, "650 nm": 54}, "permittivity_at_633_nm": {"ε1": 2.5, "ε2": 17}, "interband_ε2": {"0.5 eV": 34, "0.75 eV": 18, "1 eV": 11, "1.25 eV": 14, "1.5 eV": 14, "2 eV": 17, "3 eV": 11, "5 eV": 8.8}, "colour_CIELAB": {"L*": 76, "a*": 1, "b*": 13, "C*": 13}, "sunlight_absorbed_by_an_opaque_piece_percent": 46, "daylight_through_a_10_nm_film_percent": 32, "width_of_hyperbolic_range_eV": 0.14, "absorption_of_a_small_sphere_in_water_um2_per_um3": {"400 to 700 nm": 20, "700 to 1350 nm": 5.0}, "mean_interband_ε2_from_800_to_2500_nm": 16}, "ground_state": {"method": "r²SCAN", "program": "dft", "energy_above_hull_meV_per_atom": 0, "magnetic_order": "none"}, "notes_on_the_results": {"notes": ["The free electrons' plasma energy is 4.62 eV (2.9 along a, 3.1 along b and 6.8 along c). The plasmon is given for light polarised along c, where the crystal conducts best. That polarisation's ε₁ first rises through zero at 2.71 eV, but with an ε₂ of 5.1 that is too damped to count as a plasmon. The lowest zero that is sharp, or has little loss, is the plasmon at 14.07 eV.", "Up to 8 eV, the mean ε₂ of the transitions between bands has local peaks of 17 at 1.9 eV and 15 at 4.2 eV. For light polarised along c, the ε₂ of the transitions between bands is already over 1 at 0.3 eV, the lowest energy that is looked at, so no onset is given. A clear window, in which it stays under 1 just above the plasmon, is looked for only where the plasmon lies under 5 eV.", "At 633 nm, by axis, ε is 5.0 + 20i along a, 9.4 + 23i along b and −6.8 + 8.6i along c. Depending on the polarisation, it reflects 50% along a, 52% along b and 61% along c, a contrast of 11 points.", "Between 0.5 and 5 eV, a small sphere of it in water absorbs with its most prominent peak at 2.57 eV, where its cross-section for each volume is 26 μm² per μm³ and ε is −1.4 + 5.5i for the polarisation that absorbs most. By 5 eV that cross-section has risen further, to 60. The sphere's plasmon needs ε₁ near −3.5 and a small ε₂.", "From 1.05 eV to 1.19 eV the crystal is hyperbolic: ε₁ is negative for one polarisation and positive for another, and in both larger in size than ε₂. The loss matters least at 1.12 eV, where ε is 12 + 15i along a, 13 + 12i along b and −35 + 12i along c. Its lower end is set by the positive ε₁, and just beyond it ε is 9.8 + 9.9i along b. Its upper end is set by the positive ε₁, and just beyond it ε is 14 + 14i along b."]}, "run_times": {"this_property": ["r²SCAN single point with independent-particle optics (14 atoms, 288 k-points, 144-point k-mesh for the optics, 181 bands, k·p interpolation between the k-points): 2.6 min on 4 vCPUs (AMD EPYC)."]}}